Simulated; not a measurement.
{"formula": "Sc2Ir5SiB2", "space_group": "P4/mbm", "property": "Mössbauer parameters", "of": {"nucleus": "193Ir"}, "method": {"name": "r²SCAN", "program": "dft", "known_error": "These runs use's own PAW data, which differ from the ground state's."}, "notes": ["Spin–orbit coupling is left out, which can move the gradients at and beside Ir. In our tests it moved some heavy elements' by next to nothing, and Bi's in Bi₂Se₃ by over half.", "The line was fitted to shifts from −2.26 to +0.26 mm/s, so one outside that range may be further off."], "structure": {"cell": {"a": 9.187, "c": 3.108}, "sites": [["Sc", "4g", 0.1753, 0.6753, 0], ["Ir", "2c", 0, 0.5, 0.5], ["Ir", "8j", 0.0704, 0.2123, 0.5], ["Si", "2a", 0, 0, 0], ["B", "4g", 0.3761, 0.8761, 0]], "relaxed_in": "r²SCAN", "starting_structure": "a measured one from the Crystallography Open Database"}, "values": {"sites": {"Ir1": {"isomer_shift_mm_per_s": 0.36, "quadrupole_splitting_mm_per_s": 2.53, "Vzz_1e21_V_per_m2": 15.1, "asymmetry": 0.72, "Vzz_axis": "along c"}, "Ir2": {"isomer_shift_mm_per_s": -0.18, "quadrupole_splitting_mm_per_s": 2.41, "Vzz_1e21_V_per_m2": 15.2, "asymmetry": 0.42, "Vzz_axis": "along c"}}, "mean_isomer_shift_mm_per_s": -0.07}, "ground_state": {"method": "r²SCAN", "program": "dft", "energy_above_hull_meV_per_atom": 0, "magnetic_order": "none"}, "notes_on_the_results": {"notes": ["The parameters are for atoms at rest. Velocities are for the γ ray of 73 keV. The splitting has the sign of eQVzz, for the ground level's tabulated quadrupole moment Q of +751 mb (Stone, IAEA, INDC(NDS)-0833, 2021). A site's number counts its element's sites in the structure's order.", "By Löwdin's projections in the DFT code, Ir1's d orbitals hold 7.89 electrons, and dxy + dx²−y² − (dxz + dyz)/2 − dz² is +0.01, with z along the axis of Vzz; Ir2's d orbitals hold 7.99 electrons, and dxy + dx²−y² − (dxz + dyz)/2 − dz² is +0.02, with z along the axis of Vzz. These counts move charge from anions to cations, so they compare only between sites with like neighbours, and to about 0.03 electron. A positive imbalance makes Vzz more positive, but uneven p orbitals, which aren't counted, often outweigh it.", "The isomer shift is against Ir metal, from the density at the nucleus by a straight line that is fitted to the measured shifts of 7 sites. So few sites make the known error itself unsure, and five of them are complex ions, which we calculated in salts of our own choice."]}, "run_times": {"this_property": ["r²SCAN single point with electric field gradients (20 atoms, 700 k-points): 2.9 min on 4 vCPUs (Intel Xeon).", "r²SCAN single point with electric field gradients on a coarser k-mesh as a check (20 atoms, 320 k-points): 89 s on 4 vCPUs (Intel Xeon).", "r²SCAN single point (20 atoms, 320 k-points): 15 s on 16 vCPUs (AMD EPYC).", "Together these used 21 vCPU-minutes."]}}